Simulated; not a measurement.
{"formula": "Ba2ZnBi2", "space_group": "Ibam", "property": "point defect", "of": {"defect": "Li on Zn's site"}, "method": {"name": "HSE06 supercell at one k-point, with the atoms held where r²SCAN+rVV10 left them after a search in PBEsol, and corrected for its size", "program": "VASP 6.6.1, with our DFT code for the band gap and the permittivities, and pydefect 0.10.1 for the correction"}, "notes": ["Charges from +1 to −1 were calculated, in a supercell of 50 atoms whose images lie 13.4 Å apart. There, at one mean-value k-point, away from Γ, VASP relaxed seven defect structures with PBEsol, and then, with r²SCAN+rVV10, the best at each charge that the defect held. A relaxation stops, often at its first step in the second functional, once it is predicted to gain under 4 meV more in the first or 8 meV in the second, and that gain is counted. One that runs out of steps may have up to 50 meV left. The size correction (after Kumagai and Oba) uses a static permittivity of 17 to 26 by axis.", "Only the nearest neighbours are listed, so longer bonds may be left out.", "A shallow level's depth isn't the hybrid's own, since the model takes its mass and permittivity from the study in r²SCAN.", "The remaining notes are on the crystal's structure and ground state.", "Without spin–orbit coupling, the gap in r²SCAN+rVV10 of a compound of Pb, Bi or Po can be far wider than the real one, as it is in PbTe and Bi₂Te₃.", "With spin–orbit coupling a gap in r²SCAN+rVV10 is usually too narrow, so it needn't be nearer the real one than the gap without."], "caution": "Some of these results are doubtful; see the notes after them.", "values": {"host_band_gap_eV": 0.55, "stable_charges": [0, -1], "transition_levels": [{"charges": "0/-1", "above_valence_band_eV": 0.01, "below_conduction_band_eV": 0.54, "kind": "shallow acceptor"}]}, "structure": {"cell": {"a": 7.299, "b": 14.372, "c": 7.096}, "sites": [["Ba", "8j", 0.207, 0.3647, 0], ["Zn", "4a", 0, 0, 0.25], ["Bi", "8j", 0.2088, 0.1129, 0]], "relaxed_in": "r²SCAN+rVV10", "starting_structure": "a measured one from the Crystallography Open Database"}, "ground_state": {"method": "r²SCAN+rVV10", "program": "our DFT code", "energy_above_hull_meV_per_atom": 0, "magnetic_order": "none"}, "notes_on_the_results": {"notes": ["VASP then ran HSE06 on two of the defect's structures and on the perfect cell, with the atoms held. Those are the states that were stable in r²SCAN or might become so, and the hybrid hasn't tested any other charge. The valence-band top is the perfect cell's highest level, moved by r²SCAN's step from its k-point to the true top, and the gap of 0.6 eV is HSE06's by our DFT code. Spin–orbit coupling is left out, and may narrow that gap by up to about 1 eV.", "As the Fermi level rises through the gap, the defect's charge goes from 0 to −1. (0/−1) is shallow: no deeper state of its hole was found, and a hydrogen-like model with a calculated band mass of 0.34 free-electron masses binds it by roughly 0.011 eV. No positive state was found to be stable in the gap.", "Counting from the valence-band top, the study from r²SCAN+rVV10's energies, in the same gap, has (0/−1) shallow, about 0.011 eV from the valence-band top by a hydrogen-like model.", "At a charge of −1, it has 4 Bi at 2.93 Å, 4 Ba at 3.38 Å and 2 Zn at 3.48 Å, where Zn had 4 Bi at 2.85 Å, 4 Ba at 3.39 Å and 2 Zn at 3.55 Å.", "In HSE06 some of the charge is in a band at a charge of 0, so that state is left out.", "These further numbers aren't settled. A state at a charge of 0 isn't counted, since some of the charge is in a band. If it is counted, then by HSE06's own states, at 0 and −1, (0/−1) lies 0.01 eV inside the valence band. The energy of so spread a hole depends on the cell. At its one k-point, the perfect crystal's highest filled level lies 0.19 eV below the valence-band top, and the hole gains up to 0.07 eV by exchange with itself.", "The remaining notes are on the crystal's structure and ground state.", "Spin–orbit coupling takes the ground state's density of states at the Fermi level from 0.00 to 0.07 per eV per atom."], "on_the_method": {"known_error": "Only two deep acceptors' levels were checked, which were 0.06 and 0.13 eV deeper than measured."}}, "run_times": {"this_property": ["Our DFT code, r²SCAN single point, 2 runs (10 atoms): 9 s (32 k-points) and 12 s (120 k-points) on 4 vCPUs (AMD EPYC).", "Our DFT code, r²SCAN single point with band energies (10 atoms, 72 k-points, bands at 80 k-points): 10 s on 16 vCPUs (AMD EPYC).", "Our DFT code, r²SCAN single point with band energies (10 atoms, 72 k-points, bands at 22 k-points): 17 s on 4 vCPUs (AMD EPYC).", "Our DFT code, HSE06 single point with band energies (10 atoms, 48 k-points, bands at 2 k-points): 96 s on 16 vCPUs (Intel Xeon).", "Our DFT code, r²SCAN single point with band energies (10 atoms, 48 k-points, bands at 4 k-points): 13 s on 4 vCPUs (Intel Xeon Platinum 8488C).", "Our DFT code, r²SCAN DFPT Γ-point phonons, permittivity and Born charges with their ground state (10 atoms, 120 k-points, 7×7×7 k-mesh for the density and further k-points of its own for the field's response): 11 s on one H100 GPU.", "pydefect, finite-size charge corrections, 7 runs: 2 to 3 s each on 4 vCPUs (Intel Xeon), summing to 16 s.", "Its runs, timed or not, include those on the perfect crystal, and the semilocal search for the defect's structures."]}}